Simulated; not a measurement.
{"subject": "HfS₂ with Br on 1.04% of the S sites (3.1×10²⁰ cm⁻³)", "series": ["Dopants on 1.04% of the S sites of HfS₂ (3.1×10²⁰ cm⁻³)", "Br on S in HfS₂"], "host": {"name": "HfS₂", "space_group": "P-3m1", "conventional_vectors_ang": {"a": [1.815, -3.144, 0.0], "b": [1.815, 3.144, 0.0], "c": [0.0, 0.0, 5.88]}, "about": "Its lattice was relaxed beforehand in our DFT code, with r²SCAN+rVV10. It's the bulk layered crystal, and not a monolayer. Where the cell has several layers, only one holds a dopant.", "conduction_edge_at": "L", "valence_edge_at": "a point 0.17 Å⁻¹ from Γ"}, "cell": {"about": "One neutral dopant in a periodic cell with the undoped lattice, so the dopants form an ordered array, all of them substitutional, with no pairs, clusters or compensating defects. It doesn't show whether so much can be dissolved, or how much of it would be active in a real sample. In particular, one neutral dopant can't form a negative DX centre by taking another's electron.", "formula": "Hf48S95Br", "nearest_dopants_apart_ang": 14.5, "vectors_ang": [[7.261, 12.576, 0.0], [-7.261, 12.576, 0.0], [0.0, 0.0, 17.64]]}, "structure": {"method": "r²SCAN+rVV10 in VASP 6.6.1 (our patched build), on a k-mesh of 3×3×3, through Γ, with our own optimiser. PBEsol first relaxed 6 starts with no symmetry in a cell of 72 atoms: the dopant on its site, with its neighbours moved out or in, with a bond broken in either of two ways, and shaken. r²SCAN+rVV10 then relaxed the lowest few there, each with the symmetry that it nearly had, and the best once more with no symmetry and a bond stretched. The lowest, and up to three others that might be lower at this concentration, were then relaxed in this cell. A form with less symmetry is taken only if it's lower by about 0.03 eV. In r²SCAN+rVV10, a dopant whose valence differs from the replaced atom's began with a moment, and unless one is given lost it, or was lower without it. A hybrid's own relaxation, which wasn't run, might trap a carrier that this leaves free.", "site": "S site, beside 3 Hf", "point_group": "3m", "keeps_the_site's_symmetry": true, "dopant's_move_ang": 0.17, "bonds_ang": ["Hf 2.806", "Hf 2.806", "Hf 2.806"], "the_replaced_atom's_bonds_ang": ["Hf 2.539", "Hf 2.539", "Hf 2.539"], "atoms_near_the_dopant_ang": ["Br 0.000 0.000 0.000", "Hf 0.000 -2.224 -1.710", "Hf -1.926 1.112 -1.710", "Hf 1.926 1.112 -1.710", "S 0.000 2.098 2.859", "S 1.817 -1.049 2.859", "S -1.817 -1.049 2.859", "S -1.821 3.126 -0.196", "S 1.796 -3.140 -0.196", "S 1.821 3.126 -0.196", "S 3.617 0.014 -0.196", "S -1.796 -3.140 -0.196", "S -3.617 0.014 -0.196", "S 0.000 2.070 -3.038", "S 1.793 -1.035 -3.038", "S -1.793 -1.035 -3.038"]}, "lattice_strain": {"method": "r²SCAN+rVV10 in VASP 6.6.1 (our patched build): the doped cell's stress, less the undoped cell's and corrected for the plane waves' cutoff and the forces left on its atoms, over the host's stiffness. This is the strain that would free the cell, to first order, averaged over the dopant's orientations. It includes the free carriers' own effect. The bands below are at the undoped lattice, and the gap's further change is the undoped host's under this strain, in r²SCAN+rVV10.", "known_error": "Against measured lattices, for 17 dopants in Si, Ge, diamond, GaAs, GaSb and two oxides, the median error in the strain over the dopants' density was 0.25 Å³, or 9%, with every sign right, which passed our check. In those oxides, Nb's in SrTiO₃ was 1% too large, and Sn's in In₂O₃ 37% too small. It has no layered host.", "mean_linear_strain_percent": 0.047, "by_axis_percent": {"across c": -0.028, "along c": 0.197}, "linear_strain_over_the_dopants'_density_ang3": 1.52, "gap's_further_change_eV": 0.007}, "bands": {"method": "Each method is a self-consistent run in VASP 6.6.1 (our patched build) on the structure above, with a Gaussian smearing of 0.08 eV and no spin–orbit coupling. Our own script unfolds its orbitals by projecting them on the host's Bloch states. A doped cell's band edge is where most of the weight of the host's edge state has gone, so the dopant's own states may lie in the gap beyond it. Where the dopant splits degenerate states, an edge or valley is the mean of those that fold onto one k-point of the cell. Changes are from the same cell with no dopant, and an edge's own shift is against the mean potential at the cores of the host's atoms beyond the dopant's neighbours. A share on an atom is that of the weight within all the atoms' spheres. Carriers count as free where over half of their orbital (or 35%, if that gives a whole number of them) lies on the host's few states nearest the edge, or nearly all on its nearest dozen, and the edge itself holds some. Two filled orbitals that share one such state evenly count as one. The plane waves reach 330 eV, with the PAW files Br_GW, Hf_pv and S_GW. The undoped host's Fermi surface for that many carriers comes from fine k-meshes of its primitive cell, in the same method, at 0 K, and gives the rigid bands' values. The unfolded band's shift and slope at 4 pairs of k-points then give the values with the dopant, and those with the same carriers in a uniform background in its place. Those points lie away from the array's Bragg planes, on HSE06's surface for the nearest of 0.5, 1, 2 or 3 carriers in the cell. An ordered array also slows an orbital just by mixing in the host's states that it folds nearby, as a random alloy wouldn't. So the slope is divided by that which the same mixture of up to 14 of the nearest would have in the rigid bands. The Fermi level and the edges keep the array's repulsion between those states, except among nearly level ones, whose mean is taken. The optical mass is ne²/ε₀ωp², with ωp unscreened, so a measured plasma edge lies lower by about √ε∞. It has no enhancement by phonons. None of these functionals has the carriers' dynamical screening, which narrows a real doped crystal's gap, and only the hybrid has part of their exchange.", "known_error": "The masses missed our check against measured plasma energies: for 10 pairs of host and dopant, HSE06's median error was 32%, and the meta-GGAs' 19 to 34%. In HSE06, Mo in In₂O₃ got no mass, and counts as a miss. P in Ge was within 1%, Sn in In₂O₃ about 10% too light, C in GaAs 45% too heavy, and Nb in SrTiO₃ 65% too light. Two labs' masses for Al in ZnO themselves differ by a factor of 1.8. The rise of the absorption edge, or of the Fermi level over the valence edge, missed our check: for 10 donors in oxides and GaN, HSE06's was always above the measured one, by a median of 0.24 eV, or 82%, and the meta-GGAs' by 0.23 to 0.29 eV. It had the right order in 39 of the 41 pairs of one lab's samples that differ by over 0.05 eV. The gap's narrowing by carriers missed our check: for Si in β-Ga₂O₃ and Zn in GaAs, HSE06 gave only about 12% of that inferred from measurements, and the meta-GGAs about 5%. In our tests on F in ZnO and Al in Si, a cutoff of 620 eV with finer grids moved the meta-GGAs' change of gap, Fermi level and mass by at most 1%. For Al in 54 atoms of Si, a finer k-mesh moved HSE06's by 3%, 1% and under 1%. The array's shape matters. For 147 dopants in two shapes of cell, scaled to one concentration, r²SCAN's change of gap differed by a median of 0.012 eV (28% of it), and for one in ten by over 0.04 eV, or more than its own size. Between two shapes of cell, for 120 donors and acceptors in r²SCAN, the dopant's effect on the Fermi level differed by a median of 0.006 eV (2% of its depth), and for one in ten by over 0.04 eV (9%). Its effect on the mass differed by under 4% of the mass for nine in ten.", "r²SCAN, a meta-GGA": {"k_mesh": "3×3×3, through Γ", "spin": "It was run without spin.", "outcome": "Each dopant gives 1 free electron to the host's conduction band, or 3.1×10²⁰ cm⁻³.", "undoped_gap_eV": 1.388, "gap_change_eV": -0.002, "conduction_edge": {"shift_eV": -0.027, "weight_kept_percent": 83, "on_the_dopant_percent": 0.1, "split_between": [{"shift_eV": -0.058, "weight_percent": 24}, {"shift_eV": -0.014, "weight_percent": 59}, {"shift_eV": 0.096, "weight_percent": 16}]}, "valence_edge": {"shift_eV": -0.025, "weight_kept_percent": 98, "on_the_dopant_percent": 0.4}, "free_electrons": {"with_the_dopant": {"optical_mass_in_electron_masses": 0.685, "unscreened_plasma_energy_eV": 0.79}, "undoped_in_a_uniform_background": {"gap_change_eV": 0.006, "fermi_level_above_the_conduction_edge_eV": 0.075, "optical_mass_in_electron_masses": 0.666, "unscreened_plasma_energy_eV": 0.802}, "undoped_with_rigid_bands": {"fermi_level_above_the_conduction_edge_eV": 0.075, "optical_mass_in_electron_masses": 0.666, "optical_mass_by_axis": {"across c": 0.484, "along c": 2.71}, "unscreened_plasma_energy_eV": 0.802, "states_at_the_fermi_level_per_eV_cm3": 6.8e+21}, "rigid_bands'_change_with_spin_orbit_coupling": {"fermi_level's_depth_eV": 0.0, "optical_mass_percent": 0}}, "band_at_the_fermi_surface": {"slope_over_the_undoped_band's": 0.97, "at_each_pair_of_k_points": [0.99, 0.97, 0.97, 0.97], "with_only_the_seven_nearest_put_down_to_the_array": 0.97, "with_the_array's_own_slowing": 0.97, "weight_kept_percent": 80, "on_the_dopant_percent": 0.2, "on_the_replaced_atom_when_undoped_percent": 0.2}, "notes": ["It's given no Fermi level with the dopant, since in such layered cells the sampled k-points often disagree with the cell's own k-mesh. Its mass rests on the same points, and so is uncertain."]}, "TASK, a meta-GGA made for band gaps": {"k_mesh": "3×3×3, through Γ", "spin": "It was run without spin.", "outcome": "Each dopant gives 1 free electron to the host's conduction band, or 3.1×10²⁰ cm⁻³.", "undoped_gap_eV": 1.941, "gap_change_eV": -0.01, "conduction_edge": {"shift_eV": -0.035, "weight_kept_percent": 81, "on_the_dopant_percent": 0.1, "split_between": [{"shift_eV": -0.068, "weight_percent": 23}, {"shift_eV": -0.021, "weight_percent": 58}, {"shift_eV": 0.093, "weight_percent": 18}]}, "valence_edge": {"shift_eV": -0.025, "weight_kept_percent": 98, "on_the_dopant_percent": 0.4}, "free_electrons": {"with_the_dopant": {"optical_mass_in_electron_masses": 0.701, "unscreened_plasma_energy_eV": 0.782}, "undoped_in_a_uniform_background": {"gap_change_eV": 0.001, "fermi_level_above_the_conduction_edge_eV": 0.074, "optical_mass_in_electron_masses": 0.677, "unscreened_plasma_energy_eV": 0.795}, "undoped_with_rigid_bands": {"fermi_level_above_the_conduction_edge_eV": 0.074, "optical_mass_in_electron_masses": 0.678, "optical_mass_by_axis": {"across c": 0.491, "along c": 2.85}, "unscreened_plasma_energy_eV": 0.794, "states_at_the_fermi_level_per_eV_cm3": 6.8e+21}}, "band_at_the_fermi_surface": {"slope_over_the_undoped_band's": 0.97, "at_each_pair_of_k_points": [0.98, 0.97, 0.96, 0.97], "with_only_the_seven_nearest_put_down_to_the_array": 0.97, "with_the_array's_own_slowing": 0.97, "weight_kept_percent": 77, "on_the_dopant_percent": 0.2, "on_the_replaced_atom_when_undoped_percent": 0.2}, "notes": ["It's given no Fermi level with the dopant, since in such layered cells the sampled k-points often disagree with the cell's own k-mesh. Its mass rests on the same points, and so is uncertain."]}, "LAK, a meta-GGA made for gaps and bonding": {"k_mesh": "3×3×3, through Γ", "spin": "It was run without spin.", "outcome": "Each dopant gives 1 free electron to the host's conduction band, or 3.1×10²⁰ cm⁻³.", "undoped_gap_eV": 1.62, "gap_change_eV": -0.002, "conduction_edge": {"shift_eV": -0.028, "weight_kept_percent": 82, "on_the_dopant_percent": 0.1, "split_between": [{"shift_eV": -0.06, "weight_percent": 23}, {"shift_eV": -0.015, "weight_percent": 58}, {"shift_eV": 0.09, "weight_percent": 17}]}, "valence_edge": {"shift_eV": -0.025, "weight_kept_percent": 99, "on_the_dopant_percent": 0.4}, "free_electrons": {"with_the_dopant": {"optical_mass_in_electron_masses": 0.718, "unscreened_plasma_energy_eV": 0.772}, "undoped_in_a_uniform_background": {"gap_change_eV": 0.006, "fermi_level_above_the_conduction_edge_eV": 0.072, "optical_mass_in_electron_masses": 0.698, "unscreened_plasma_energy_eV": 0.783}, "undoped_with_rigid_bands": {"fermi_level_above_the_conduction_edge_eV": 0.072, "optical_mass_in_electron_masses": 0.698, "optical_mass_by_axis": {"across c": 0.506, "along c": 2.92}, "unscreened_plasma_energy_eV": 0.783, "states_at_the_fermi_level_per_eV_cm3": 7.1e+21}}, "band_at_the_fermi_surface": {"slope_over_the_undoped_band's": 0.97, "at_each_pair_of_k_points": [0.99, 0.97, 0.97, 0.97], "with_only_the_seven_nearest_put_down_to_the_array": 0.97, "with_the_array's_own_slowing": 0.97, "weight_kept_percent": 78, "on_the_dopant_percent": 0.2, "on_the_replaced_atom_when_undoped_percent": 0.2}, "notes": ["It's given no Fermi level with the dopant, since in such layered cells the sampled k-points often disagree with the cell's own k-mesh. Its mass rests on the same points, and so is uncertain."]}, "no_result": {"HSE06": "It wasn't run in this cell."}, "agreement": "The methods agree on the number of free carriers. At the undoped lattice the gap changes by no more than 0.01 eV in r²SCAN, TASK and LAK. Against the rigid bands', the optical mass changes by no more than 8% in r²SCAN, TASK and LAK."}, "run_times": ["PBEsol relaxation of a doped cell in VASP, 6 runs (72 atoms): 636 to 1,734 s each on 8 vCPUs (AMD EPYC, Intel Xeon).", "r²SCAN+rVV10 relaxation of a doped cell in VASP, 3 runs (72 to 144 atoms): 1,360 to 6,833 s each on 32 vCPUs (AMD EPYC).", "r²SCAN bands of the doped cell in VASP (144 atoms): 3,566 s on 32 vCPUs (AMD EPYC).", "r²SCAN bands of the undoped cell in VASP (144 atoms): 2,884 s on 32 vCPUs (Intel Xeon).", "r²SCAN bands of the undoped cell with carriers in a uniform background in VASP (144 atoms): 3,334 s on 32 vCPUs (AMD EPYC).", "TASK bands of the doped cell in VASP (144 atoms): 5,563 s on 32 vCPUs (AMD EPYC).", "TASK bands of the undoped cell in VASP (144 atoms): 3,398 s on 32 vCPUs (AMD EPYC).", "TASK bands of the undoped cell with carriers in a uniform background in VASP (144 atoms): 3,286 s on 32 vCPUs (AMD EPYC).", "LAK bands of the doped cell in VASP (144 atoms): 3,823 s on 32 vCPUs (AMD EPYC).", "LAK bands of the undoped cell in VASP (144 atoms): 3,778 s on 32 vCPUs (AMD EPYC).", "LAK bands of the undoped cell with carriers in a uniform background in VASP (144 atoms): 3,181 s on 32 vCPUs (Intel Xeon).", "r²SCAN+rVV10 stress of the doped cell in VASP (144 atoms): 4,569 s on 32 vCPUs (AMD EPYC).", "r²SCAN+rVV10 stress of the undoped cell in VASP (144 atoms): 5,462 s on 32 vCPUs (AMD EPYC)."]}